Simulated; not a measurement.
{"stack_from_the_bottom_up": "Rh(111) | 15 atomic planes of Ta-terminated rock-salt TaN(111) | Rh(111)", "subject": "The electrical resistance and the adhesion of a thin crystalline layer between two conductors, as at the floor of a via in a chip's wiring.", "series": ["Conductors on both sides of 15 atomic planes of Ta-terminated rock-salt TaN(111) (what changes is the conductor, and with it the match of the lattices)", "Films of Ta-terminated rock-salt TaN(111) between two crystals of Rh(111) (what changes is the film's thickness)"], "method": {"structure": "Plane-wave PAW r²SCAN in our DFT code, at 0 K, with a smooth cutoff centred on 510 eV and no spin–orbit coupling. The slab has 85 atoms and 25 Å², with vacuum beyond it and a dipole correction. Its crystals share one plane lattice, at which each bulk was relaxed along the normal. Each lead's outer planes keep that bulk's spacing, and the upper ones move as one block. The rest was relaxed with 28 k-points in the plane and 0.2 eV of Gaussian smearing, without spin.", "search": "The learned potentials PET-MAD-XS and PET-MAD proposed forms, in 1,260 relaxations and short anneals. Those varied each crystal's translation and twin, and the number of each lead's atoms at its face (by whole formula units), which come from or go to its bulk. The first, independent searches ended 0.02 and 0.03 J/m² over PET-MAD's lowest, and others went on from their forms, so a lower one may well exist. r²SCAN relaxed 3 forms, and the lowest that kept both leads' crystals whole is given, whose start PET-MAD had put 0.02 J/m² over its own. The faces, their terminations and orientation, and the repeat were chosen, and not searched. The interfaces were kept sharp, so mixing and reaction weren't tried. A separate search, which let N move, follows the structure.", "resistance": "Landauer transmission at zero bias between two semi-infinite perfect crystals, from plane-wave PAW DFT in our DFT code, in r²SCAN, PBEsol and LAK (the meta-GGA of Lebeda, Aschebrock and Kümmel), all on one structure. The junction's potential comes from a slab of 125 atoms, with about 15 Å or more of each crystal, k-points that span 38 Å or more, a Gaussian smearing of 0.1 eV and no search for lower electronic states. Each crystal's potential comes from a bulk run of its own. The plane waves fade out smoothly around 510 eV in r²SCAN, 480 eV in PBEsol and 570 eV in LAK. The conductance per area, G, is averaged over the electrons' energies at 300 K, with the atoms at rest, and is summed over 202 inequivalent k-points in r²SCAN, on a fixed mesh of 20×20. With G₁ and G₂ the perfect crystals' ballistic conductances, the specific resistance is 1/G − (1/G₁ + 1/G₂)/2, a formula that takes the arriving electrons' directions to be randomised. 1 fΩ m² is 10⁻¹⁵ Ω m².", "adhesion": "The work of adhesion parts two materials. A bare lead is left with a perfect, pure face, for which any atoms come from or go to its bulk, and a film stays on its other side. The stack has the same layers from both ends, so only its upper side was parted. Each half keeps the stack's plane lattice, and was shaken and relaxed by r²SCAN, with no search for reconstructions. The energies are single points with 66 k-points and 0.15 eV of smearing, extrapolated to none, each with a search for lower electronic states, which tries other magnetic orders in r²SCAN only. PBEsol and RPBE use r²SCAN's structures, scaled evenly to their own mean volume of the two leads."}, "checks_and_errors": {"resistance": "This method missed its lab check. On sharp joins of 27 pairs of elemental metals, the main method differed from the resistances measured in cold, mostly sputtered multilayers by a factor of 1.8 on average, with 16 too high, and several off by over threefold. A magnet counted by a quarter of the sum of its two spins' resistances. Without the 4 pairs that mix most in those samples the mean factor was 1.6. Where two pairs' measurements differ by over 75%, it ordered them rightly 83% of the time. Through a layer of h-BN it was many orders of magnitude under the one measurement, whose transferred sheet may not have been in clean contact. We found no usable measurement for a conducting liner, a residue or a compound's join. As a second code, SIESTA with TBtrans repeated 88 of our smaller junctions in PBEsol, on the same structures and by the same formula. Of those, 53 had a liner or residue, and 81 were drawn at random. It gave no result on 2 more. It hadn't finished 2 more. Our DFT code's whole resistance differed from SIESTA's by a median 1.9%, and by at most 17%.", "adhesion": "Works of adhesion missed our lab check, on 12 similar pairs, nearly all with Cu. Clean cells at 0 K differed from the measurements, most of which were made hot, by 99% of their size on average (10 too high).", "our_tests_of_these_stacks": "In 12 stacks, longer leads with refined k-points moved the resistance by under 4%, but by 9% through graphene. In eight, denser k-points moved the work by under 1%. Relaxing 4 Å more of each lead moved the work by up to 3%, and the resistance by up to 4% in six joins and by 5, 9 and 21% through three crystalline films. In 11 such stacks drawn at random, a search of twice the effort from another seed found a form over 0.01 J/m² lower once, by 0.08 J/m². The match matters more: Mo(001) | TiN(001) | Mo(001) had about three times the resistance and twice the adhesion with Mo[100] along TiN[110], atom for atom, as with their cube axes aligned, at 8:9 cells.", "limits": "The film has no vacancies or grain boundaries, and its atoms are at rest, so it lacks a real film's own resistivity, and its resistance needn't rise with its thickness. A real liner is often amorphous, off its formula or oxidised. A small repeat has no widely spaced misfit dislocations, and fixes the crystals' orientation and strain. The given work keeps TaN's Ta face ideal, both in the stack and bare, though the bare face is only a local minimum. "}, "layers_in_r²SCAN": {"lower Rh": {"crystal": "fcc", "surface_cells": 4, "principal_strains_in_the_plane_percent": [0.1, 0.1], "strain_along_the_normal_percent": 0.0}, "TaN": {"crystal": "rock salt", "surface_cells": 3, "principal_strains_in_the_plane_percent": [-0.1, -0.1], "height_from_its_lowest_atom_to_its_highest_A": 17.88, "mean_and_largest_distance_of_an_atom_from_its_crystal's_site_A": [0.23, 0.38], "least_angle_between_its_closest_rows_of_metal_atoms_and_those_of_the_crystal_below_deg": 30}, "upper Rh": {"crystal": "fcc", "surface_cells": 4, "principal_strains_in_the_plane_percent": [0.1, 0.1], "strain_along_the_normal_percent": 0.0, "least_angle_between_its_closest_rows_of_metal_atoms_and_those_of_the_crystal_below_deg": 30, "orientation": "the lower lead's, turned by 180° about the normal"}, "atoms_added_to_the_lower_and_the_upper_lead's_perfect_face": [0, 0]}, "resistance": {"by_method": {"r²SCAN": {"specific_resistance_fOhm_m2": 1.86, "conductance_per_fOhm_m2": 0.4334, "perfect_crystal's_ballistic_conductance_per_fOhm_m2": 2.21, "percent_of_channels_reflected": 80.4, "change_in_the_resistance_on_every_other_k_point_percent": -1.3}, "PBEsol": {"specific_resistance_fOhm_m2": 1.73, "conductance_per_fOhm_m2": 0.4571, "perfect_crystal's_ballistic_conductance_per_fOhm_m2": 2.21, "percent_of_channels_reflected": 79.3, "change_in_the_resistance_on_every_other_k_point_percent": -1.1}, "LAK": {"specific_resistance_fOhm_m2": 1.94, "conductance_per_fOhm_m2": 0.418, "perfect_crystal's_ballistic_conductance_per_fOhm_m2": 2.23, "percent_of_channels_reflected": 81.2, "change_in_the_resistance_on_every_other_k_point_percent": -1.2}}, "range_across_methods_as_percent_of_their_mean": 11.3, "what_it_adds_to_a_via_of_10_by_10_nm_in_r²SCAN_ohm": 18.6}, "adhesion": {"TaN | upper Rh": {"work_of_adhesion_J_m2": {"r²SCAN": 5.95, "PBEsol": 6.17, "RPBE": 5.13}, "work_functions_of_the_parted_faces_in_r²SCAN_eV": {"lower half": 4.99, "upper half": 5.14}}}, "with_copper_for_comparison": {"Cu(111) | 15 atomic planes of Ta-terminated rock-salt TaN(111) | Cu(111)": {"specific_resistance_fOhm_m2": {"r²SCAN": 3.94, "PBEsol": 3.67, "LAK": 4.08}, "work_of_adhesion_J_m2": {"r²SCAN": 4.04, "PBEsol": 4.31, "RPBE": 3.33}, "notes": ["These values are for the TaN's ideal Ta face. The lowest form that we found with N moved out from beneath such a face (2 N at the lower face and 2 N at the upper face, where each plane has 9 sites) is 0.49 J/m² lower in r²SCAN (6% of the two interfaces' summed works). Its resistance in fΩ m² is 5.26 in r²SCAN, 4.79 in PBEsol and 5.41 in LAK. Parting that form where it has such N takes 2.99 and 3.05 J/m² in r²SCAN, counted to bare TaN that keeps the moved N, and not to the ideal bare face, which mostly lies higher. That form also has another number of atoms at a conductor's face."]}}, "bonds_and_charges_in_r²SCAN": {"lower Rh | TaN": {"spacing_of_the_two_first_layers_A": 2.17, "their_ranges_of_heights_A": [0.1, 0.01], "pairs_of_the_two_materials": {"Rh-N": {"shortest_A": 3.53}, "Rh-Ta": {"shortest_A": 2.41, "within_3.44_A": {"per_nm2": 47.9, "mean_A": 2.87}}}, "atoms_at_the_interface": {"lower Rh": {"Rh": {"atoms": 4, "mean_bader_charge_e": -0.41, "mean_hirshfeld_moment_muB": -0.01}}, "TaN": {"Ta": {"atoms": 3, "mean_bader_charge_e": 1.5, "mean_hirshfeld_moment_muB": 0.0}}}}, "TaN | upper Rh": {"spacing_of_the_two_first_layers_A": 2.17, "their_ranges_of_heights_A": [0.01, 0.1], "pairs_of_the_two_materials": {"N-Rh": {"shortest_A": 3.53}, "Ta-Rh": {"shortest_A": 2.41, "within_3.44_A": {"per_nm2": 47.9, "mean_A": 2.87}}}, "atoms_at_the_interface": {"TaN": {"Ta": {"atoms": 3, "mean_bader_charge_e": 1.5, "mean_hirshfeld_moment_muB": 0.01}}, "upper Rh": {"Rh": {"atoms": 4, "mean_bader_charge_e": -0.41, "mean_hirshfeld_moment_muB": -0.01}}}}, "the leads' deeper relaxed planes": {"lower Rh": {"Rh": {"atoms": 8, "mean_bader_charge_e": -0.01, "mean_hirshfeld_moment_muB": -0.08}}, "upper Rh": {"Rh": {"atoms": 8, "mean_bader_charge_e": -0.01, "mean_hirshfeld_moment_muB": -0.08}}}, "net_bader_charge_e_per_nm2": {"lower Rh": -6.9, "TaN": 13.8, "upper Rh": -6.9}}, "notes": ["These values are for the TaN's ideal Ta face. The lowest form that we found with N moved out from beneath such a face (1 N at the upper face, where each plane has 3 sites) is 0.58 J/m² higher in r²SCAN (10% of that interface's work). So small a repeat can't show whether a smaller share would gain.", "r²SCAN found moments of up to 0.4 μB in the stack, 0.4 μB in the lower half and 0.4 μB in the upper half, counting the slab's far faces. The other methods' single points lost them, so those moments may be an artefact of r²SCAN."], "structure": {"about": "The relaxed slab. Its first 8 atoms and its next 8 are perfect crystal, which the lower and the upper lead continue.", "cell_A": [[5.3783, 0.0, 0.0], [-2.6892, 4.6578, 0.0], [0.0, 0.0, 53.0]], "atoms_A": [["Rh", 0.0, 3.105, 8.694], ["Rh", 1.345, 0.776, 8.694], ["Rh", 2.689, 3.105, 8.694], ["Rh", 4.034, 0.776, 8.694], ["Rh", -1.345, 3.881, 6.5], ["Rh", 0.0, 1.553, 6.5], ["Rh", 1.345, 3.881, 6.5], ["Rh", 2.689, 1.553, 6.5], ["Rh", 4.963, 0.218, 44.146], ["Rh", 3.618, 2.547, 44.146], ["Rh", 2.274, 0.218, 44.146], ["Rh", 0.929, 2.547, 44.146], ["Rh", 3.618, 0.994, 46.339], ["Rh", 2.274, 3.323, 46.339], ["Rh", 0.929, 0.994, 46.339], ["Rh", -0.416, 3.323, 46.339], ["Rh", 3.943, 0.781, 15.311], ["Rh", 2.723, 3.195, 15.3], ["Rh", 1.349, 0.785, 15.39], ["Rh", 0.049, 3.046, 15.286], ["Rh", 2.668, 1.59, 13.046], ["Rh", 1.342, 3.886, 13.05], ["Rh", -0.021, 1.522, 13.052], ["Rh", -1.308, 3.884, 13.053], ["Rh", 1.34, 2.33, 10.854], ["Rh", 2.694, 0.007, 10.856], ["Rh", -1.342, 2.33, 10.854], ["Rh", -2.685, 4.652, 10.856], ["Ta", -0.383, 0.734, 17.481], ["Ta", -0.458, 3.926, 17.488], ["Ta", 2.239, 2.26, 17.493], ["N", 1.359, 3.834, 18.772], ["N", -1.3, 2.32, 18.596], ["N", 1.273, 0.815, 18.92], ["Ta", 3.171, 0.839, 19.933], ["Ta", -2.167, 3.751, 20.051], ["Ta", 0.284, 2.367, 20.127], ["N", -0.482, 4.12, 21.376], ["N", 2.184, 2.321, 21.275], ["N", 4.896, 0.614, 21.282], ["Ta", 1.206, 0.996, 22.648], ["Ta", 1.234, 3.803, 22.668], ["Ta", -1.296, 2.352, 22.464], ["N", -2.252, 3.902, 23.672], ["N", 0.158, 2.453, 24.05], ["N", 3.048, 0.822, 23.851], ["Ta", 4.851, 0.698, 25.13], ["Ta", -0.777, 4.025, 25.239], ["Ta", 2.086, 2.482, 25.026], ["N", 1.135, 4.006, 26.414], ["N", 3.826, 2.259, 26.335], ["N", 1.139, 1.102, 26.505], ["Ta", 2.872, 0.866, 27.807], ["Ta", 3.048, 3.994, 27.59], ["Ta", 0.117, 2.665, 27.712], ["N", -0.862, 4.109, 29.166], ["N", 1.922, 2.528, 28.983], ["N", 4.795, 0.907, 28.78], ["Ta", 0.871, 1.004, 30.364], ["Ta", 1.038, 4.205, 30.164], ["Ta", 3.758, 2.356, 30.198], ["N", 2.751, 3.895, 31.467], ["N", 0.065, 2.742, 31.554], ["N", 2.778, 1.023, 31.56], ["Ta", 4.682, 0.991, 32.718], ["Ta", -0.939, 4.259, 32.794], ["Ta", 1.781, 2.496, 32.895], ["N", 0.92, 4.166, 34.055], ["N", 3.679, 2.538, 33.919], ["N", 0.886, 1.025, 34.259], ["Ta", 2.732, 1.076, 35.347], ["Ta", 2.727, 4.074, 35.354], ["Ta", -0.032, 2.614, 35.357], ["Rh", 1.02, 2.539, 37.529], ["Rh", 2.224, 0.153, 37.538], ["Rh", 3.612, 2.554, 37.451], ["Rh", 4.922, 0.3, 37.554], ["Rh", -0.398, 3.29, 39.792], ["Rh", 0.93, 0.992, 39.777], ["Rh", 2.29, 3.354, 39.793], ["Rh", 3.58, 0.998, 39.791], ["Rh", -1.753, 4.099, 41.984], ["Rh", -0.419, 1.764, 41.983], ["Rh", 0.929, 4.099, 41.985], ["Rh", 2.269, 1.777, 41.985]]}, "forms_with_N_moved_into_an_interface": {"method": "A separate search moved N from the plane just beneath either Ta face into the interface, and left vacancies. An N counts as moved if it ends beyond the outer Ta plane's mean height. In 225 relaxations, the learned potentials PET-MAD-XS and PET-MAD varied how many moved, their places and the crystals' translation. r²SCAN relaxed their lowest form for 2 counts of moved N. The share between the two faces is the potentials' choice, and an energy covers both. N wasn't taken from deeper planes or dissolved in a neighbour, so a lower form may well exist, and no barrier was calculated. The single points, transmissions and partings are made as for the given form, and the last two only where this one is lower.", "r²SCAN_energy_over_the_lowest_ideal_form_on_the_relaxations'_k_points_J_m2": {"0 N at the lower face and 1 at the upper": 0.59, "1 N at the lower face and 1 at the upper": 1.15}, "the_lowest": {"form": "At TaN | upper Rh, 1 N, for a plane's 3, lies 1.0 Å beyond the mean height of the TaN's outer Ta plane, and 2.1 Å from the nearest atom (Rh) of the other material.", "single_point_energy_over_the_given_form_J_m2": {"r²SCAN": 0.58, "PBEsol": 0.68, "RPBE": 0.57}, "notes": ["r²SCAN gives this form or the given one moments, in separate searches, so part of their difference may be one of magnetic state."]}}, "run_times": ["r²SCAN relaxation of a bulk crystal, in our DFT code, 2 runs (1 to 2 atoms): 6 s each on 8 vCPUs (AMD EPYC).", "r²SCAN relaxation of the bulk crystals on their common plane lattice, in our DFT code (2 atoms): 23 s on 16 vCPUs (AMD EPYC).", "search for the stack's forms with the learned potentials PET-MAD-XS and PET-MAD, 6 runs (85 atoms): 337 to 935 s each on 16 vCPUs (AMD EPYC, Intel Xeon).", "r²SCAN relaxation of the stack, in our DFT code, 3 runs (85 atoms): 45 to 59 s each on one H200.", "r²SCAN single point, in our DFT code, 2 runs (65 to 85 atoms): 132 to 192 s each on one H200.", "r²SCAN relaxation of one of the parted halves, in our DFT code (65 atoms): 19 s on one H200.", "PBEsol relaxation of a bulk crystal, in our DFT code (1 atoms): 5 s on 8 vCPUs (AMD EPYC).", "PBEsol single point, in our DFT code, 2 runs (65 to 85 atoms): 31 to 36 s each on one H200.", "RPBE relaxation of a bulk crystal, in our DFT code (1 atoms): 5 s on 8 vCPUs (AMD EPYC).", "RPBE single point, in our DFT code, 2 runs (65 to 85 atoms): 35 to 47 s each on one H200.", "r²SCAN relaxation of one of the parted halves, in our DFT code (20 atoms): 50 s on 16 vCPUs (AMD EPYC).", "r²SCAN single point, in our DFT code (20 atoms): 893 s on 16 vCPUs (AMD EPYC).", "PBEsol single point, in our DFT code (20 atoms): 115 s on 16 vCPUs (AMD EPYC).", "RPBE single point, in our DFT code (20 atoms): 222 s on 16 vCPUs (AMD EPYC).", "r²SCAN transmission in our DFT code (125 atoms): 57 s on one H200.", "PBEsol transmission in our DFT code (125 atoms): 56 s on one H200.", "LAK transmission in our DFT code (125 atoms): 72 s on one H200.", "search for forms with N moved into an interface with the learned potentials PET-MAD-XS and PET-MAD (85 atoms): 340 s on 16 vCPUs (Intel Xeon).", "r²SCAN relaxation of the stack, in our DFT code, 2 runs (85 atoms): 45 to 76 s each on one H100.", "r²SCAN single point, in our DFT code, in which at least one calculation stopped for want of memory: 669 s on 16 vCPUs (AMD EPYC).", "r²SCAN single point, in our DFT code (85 atoms): 245 s on one H100.", "PBEsol single point, in our DFT code (85 atoms): 39 s on one H100.", "RPBE single point, in our DFT code (85 atoms): 75 s on one H100."]}